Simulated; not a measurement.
{"material": "amorphous SiO₂/largely crystalline HfO₂ with an oxide layer of 50% Bi and 50% Rb", "family": "dipole layers between amorphous silica and largely crystalline hafnia", "design": {"dopant": "Rb", "codopant": "Bi", "share": 50}, "added_cations_1e14_per_cm2": {"Bi": 3.63, "Rb": 3.63}, "method": "Learned potentials made this structure. NEP89 quenched the two films, and PET-MAD relaxed them, and then, with every mass set to 25 u, melted the middle of the stack at 5000 K, held it at 3200 K for 4.5 ps, cooled it to 1400 K in 9 ps and then to 100 K, and relaxed it. r²SCAN at 500 eV (PAW, Γ point, dipole correction) then relaxed it for up to 12 steps, towards 0.12 eV/Å. Atoms tagged 0 stayed where the potentials put them, and those tagged 2 moved as one body. The undoped stacks' and crystalline oxides' values were calculated beforehand in the DFT code, with the same PAW files. A threshold shift is the vacuum step of a blank, which is the same stack with a layer of HfO₂, less this stack's.", "check_against_measurements": "This method missed its check: for six elements, differences between mean shifts were 0.32 V off, where 0.25 was allowed and predicting no change gives 0.44. That supports a large change's direction, and not its size. The other quantities are unchecked. No measured shift was compared for Bi. No measured shift was compared for Rb.", "limits": "There is no silicon channel, gate metal or fixed charge, and the layer was put at the interface by hand. The potentials have no explicit long-range electrostatics. PET-MAD's energies favour large dipoles more than r²SCAN's do, so it probably exaggerates differences between layers. The slab's free faces can set its gap. The melt's height is fixed by an assumed volume for each oxide, which the added thickness mostly repeats.", "note": "This is one small glass. Its step scatters from glass to glass by 0.6 to 1.2 V, depending on the layer, so only the mean of many is a prediction. A state's shares are as the DFT code divides it among the atoms, and another division would give other shares.", "zero_of_the_shifts": "The blank only adds HfO₂ to HfO₂, which should shift nothing, yet its vacuum step lies 0.26 ± 0.05 V from that of the stack with no layer, for an unknown cause. So the zero of these shifts is unsure by about that much, and those from the blank were mostly more negative than the measured ones.", "threshold_shift_of_all_cells_V": {"mean": -1.422, "standard_error": 0.084, "cells": 125, "mean_from_the_stack_with_no_layer": -1.171}, "r2SCAN": {"vacuum_step_hafnia_less_silica_eV": 0.451, "slab_gap_eV": 3.282, "highest_filled_state_shares": {"O": 0.96, "Si": 0.0, "Hf": 0.04, "Bi": 0.0, "Rb": 0.0}, "lowest_empty_state_shares": {"O": 0.58, "Si": 0.37, "Hf": 0.0, "Bi": 0.01, "Rb": 0.04}, "threshold_shift_V": -2.128, "largest_force_left_eV_per_angstrom": 0.07, "dopants": {"Bi": {"effective_coordination_number": 3.7, "oxygen_bond_angstrom": 2.207, "share_of_its_oxygens_on_Si": 0.43, "share_of_its_oxygens_on_Hf": 0.57}, "Rb": {"effective_coordination_number": 6.45, "oxygen_bond_angstrom": 2.992, "share_of_its_oxygens_on_Si": 0.84, "share_of_its_oxygens_on_Hf": 0.24}}, "Si_O_Si_bridges": 42, "oxygens_on_one_Si": 12, "O_O_bonds": 0}, "structure_from_the_learned_potentials": {"cell_angstrom": [10.5, 10.5, 29.0], "elements": "O O O O Si O O Si Si Si O O Si O O O O Si Si O O O O O Si Si O Si O O O O O Si Si Si O Si Si Si Si O O O O O O Si O O O O O O O O O O Si Si Si O O Si O O Si O O O Si O O O Hf O O Hf O O O Hf O O Hf O Hf Hf O O O O Hf Hf Hf O O O Hf Hf O O O O O O O Hf Hf Hf Hf O O Hf Hf O O O O Hf O O Hf Hf O Hf O Hf O O O Hf O O O O O O Hf O O O O O O O Bi Bi Rb O Rb O O O O Rb Bi Rb O Bi", "tags": "0100101111100111011011101001101010000000011100100110101000010000011011102121121212222122211211122112222222111111122211111211211212121212222212111111111111111111", "positions_angstrom": [[6.782, 2.084, 7.249], [1.081, 6.328, 10.219], [2.41, 1.189, 8.047], [6.141, 0.869, 5.01], [1.829, 5.881, 14.422], [6.708, 7.78, 6.278], [5.768, 6.703, 11.68], [10.241, 10.156, 10.926], [10.441, 5.289, 9.612], [6.338, 8.271, 11.546], [3.169, 6.714, 14.73], [4.824, 8.987, 5.13], [7.979, 6.825, 6.696], [3.659, 0.791, 10.368], [4.816, 6.388, 9.208], [10.411, 3.897, 10.318], [10.348, 5.186, 7.931], [2.408, 0.318, 9.475], [8.749, 7.67, 9.633], [9.706, 1.882, 7.652], [1.177, 0.4, 10.541], [9.888, 8.692, 10.23], [9.057, 6.137, 10.068], [5.014, 4.557, 7.446], [5.182, 0.426, 10.85], [10.426, 5.354, 6.316], [1.465, 5.712, 5.864], [2.087, 0.462, 16.101], [2.309, 9.288, 8.961], [2.702, 5.34, 8.142], [9.812, 10.301, 12.474], [10.083, 3.88, 5.759], [2.52, 1.906, 15.448], [9.359, 0.531, 8.486], [7.016, 2.098, 5.636], [4.957, 0.007, 5.738], [5.346, 5.989, 5.188], [6.513, 0.741, 8.106], [1.21, 9.049, 7.77], [5.143, 7.518, 5.798], [9.977, 2.309, 6.105], [5.209, 9.283, 10.907], [3.261, 6.776, 11.496], [0.596, 6.425, 15.336], [9.336, 6.486, 5.82], [7.905, 10.429, 8.125], [6.772, 8.821, 12.99], [2.366, 6.455, 7.015], [0.948, 1.643, 5.77], [7.426, 8.187, 10.372], [6.093, 1.073, 9.626], [7.331, 5.355, 6.885], [1.305, 8.439, 12.089], [8.602, 1.874, 5.296], [4.205, 4.446, 10.358], [1.222, 7.476, 7.56], [6.362, 3.542, 5.236], [3.753, 7.246, 6.661], [2.174, 0.802, 6.45], [4.532, 6.149, 10.78], [5.979, 4.816, 6.166], [10.334, 9.829, 8.045], [5.356, 10.391, 7.335], [4.13, 4.898, 8.763], [1.809, 9.721, 6.422], [1.224, 5.963, 12.872], [2.988, 3.44, 15.592], [3.577, 0.885, 5.63], [9.296, 0.743, 10.08], [2.142, 4.268, 14.465], [1.633, 6.942, 11.614], [8.545, 7.534, 8.016], [7.638, 5.453, 22.164], [8.54, 9.532, 15.176], [2.386, 6.572, 22.461], [4.261, 3.892, 19.442], [7.127, 9.896, 18.03], [9.388, 1.32, 22.462], [5.99, 1.274, 20.313], [7.635, 7.979, 21.972], [9.485, 9.721, 19.884], [4.136, 3.988, 23.561], [4.128, 2.731, 21.978], [5.886, 7.944, 23.924], [2.385, 1.323, 22.462], [9.394, 7.839, 17.905], [5.888, 6.57, 22.456], [4.135, 9.237, 23.558], [2.388, 5.138, 23.99], [4.678, 1.537, 17.786], [10.116, 4.038, 16.12], [0.633, 7.978, 21.974], [9.945, 5.855, 16.914], [9.02, 2.739, 17.134], [0.674, 0.437, 19.312], [5.889, 5.136, 23.984], [0.634, 2.729, 21.979], [1.093, 10.325, 14.97], [5.066, 10.022, 17.223], [5.887, 1.321, 22.46], [9.387, 2.693, 23.932], [2.384, 7.945, 23.93], [5.886, 10.385, 23.987], [2.387, 10.387, 23.988], [4.136, 0.206, 22.168], [7.636, 2.728, 21.976], [9.517, 1.883, 20.314], [2.53, 5.188, 18.723], [7.949, 0.665, 19.364], [7.91, 8.437, 16.69], [4.104, 7.766, 19.818], [6.057, 4.597, 17.368], [2.519, 6.582, 20.328], [0.636, 9.234, 23.559], [7.637, 9.233, 23.557], [9.387, 10.383, 23.989], [2.766, 4.262, 16.965], [1.326, 3.81, 19.512], [5.706, 6.62, 20.207], [5.967, 2.61, 16.502], [9.622, 6.13, 20.401], [7.637, 0.204, 22.17], [10.145, 4.022, 20.301], [4.183, 1.904, 19.72], [9.385, 7.942, 23.927], [10.498, 7.865, 19.606], [9.514, 1.002, 17.962], [7.638, 3.987, 23.557], [4.446, 9.527, 19.047], [9.385, 5.136, 23.986], [5.912, 0.639, 15.577], [0.637, 3.985, 23.563], [2.363, 1.26, 20.289], [5.885, 2.696, 23.928], [5.848, 8.234, 16.46], [0.637, 0.202, 22.169], [0.638, 5.451, 22.17], [2.385, 2.695, 23.934], [9.388, 6.57, 22.457], [4.128, 7.981, 21.974], [1.497, 9.12, 19.366], [4.135, 5.455, 22.169], [7.73, 2.685, 15.583], [7.267, 2.317, 18.205], [8.244, 6.554, 16.031], [5.593, 1.022, 12.261], [10.444, 8.898, 13.99], [4.893, 6.242, 16.177], [8.916, 4.851, 13.687], [9.166, 4.275, 18.523], [7.73, 3.56, 9.73], [1.525, 0.798, 17.558], [3.93, 6.661, 18.059], [3.354, 9.954, 16.213], [0.904, 6.314, 18.267], [1.892, 2.94, 11.938], [6.346, 4.602, 19.449], [3.683, 9.246, 13.541], [4.594, 3.498, 15.305], [7.198, 0.349, 13.85]]}, "structure_after_r2SCAN": {"cell_angstrom": [10.5, 10.5, 29.0], "elements": "O O O O Si O O Si Si Si O O Si O O O O Si Si O O O O O Si Si O Si O O O O O Si Si Si O Si Si Si Si O O O O O O Si O O O O O O O O O O Si Si Si O O Si O O Si O O O Si O O O Hf O O Hf O O O Hf O O Hf O Hf Hf O O O O Hf Hf Hf O O O Hf Hf O O O O O O O Hf Hf Hf Hf O O Hf Hf O O O O Hf O O Hf Hf O Hf O Hf O O O Hf O O O O O O Hf O O O O O O O Bi Bi Rb O Rb O O O O Rb Bi Rb O Bi", "tags": "0100101111100111011011101001101010000000011100100110101000010000011011102121121212222122211211122112222222111111122211111211211212121212222212111111111111111111", "positions_angstrom": [[6.782, 2.084, 7.249], [1.067, 6.267, 10.138], [2.41, 1.189, 8.047], [6.141, 0.869, 5.01], [1.741, 5.646, 14.275], [6.708, 7.78, 6.278], [5.762, 6.659, 11.644], [10.242, 10.1, 10.914], [10.395, 5.251, 9.598], [6.311, 8.234, 11.492], [3.061, 6.498, 14.603], [4.824, 8.987, 5.13], [7.979, 6.825, 6.696], [3.658, 0.781, 10.35], [4.797, 6.39, 9.192], [10.324, 3.85, 10.283], [10.348, 5.186, 7.931], [2.414, 0.292, 9.467], [8.736, 7.644, 9.627], [9.706, 1.882, 7.652], [1.18, 0.341, 10.526], [9.88, 8.658, 10.183], [9.027, 6.108, 10.061], [5.014, 4.557, 7.446], [5.177, 0.395, 10.833], [10.426, 5.354, 6.316], [1.465, 5.712, 5.864], [1.985, 0.227, 15.909], [2.337, 9.272, 8.933], [2.702, 5.34, 8.142], [9.778, 10.187, 12.443], [10.083, 3.88, 5.759], [2.413, 1.618, 15.136], [9.359, 0.531, 8.486], [7.016, 2.098, 5.636], [4.957, 0.007, 5.738], [5.346, 5.989, 5.188], [6.513, 0.741, 8.106], [1.21, 9.049, 7.77], [5.143, 7.518, 5.798], [9.977, 2.309, 6.105], [5.19, 9.249, 10.835], [3.24, 6.726, 11.447], [0.475, 6.102, 15.167], [9.336, 6.486, 5.82], [7.905, 10.429, 8.125], [6.738, 8.748, 12.929], [2.366, 6.455, 7.015], [0.948, 1.643, 5.77], [7.398, 8.157, 10.321], [6.084, 1.067, 9.616], [7.331, 5.355, 6.885], [1.273, 8.358, 11.998], [8.602, 1.874, 5.296], [4.233, 4.419, 10.338], [1.222, 7.476, 7.56], [6.362, 3.542, 5.236], [3.753, 7.246, 6.661], [2.174, 0.802, 6.45], [4.526, 6.119, 10.762], [5.979, 4.816, 6.166], [10.334, 9.829, 8.045], [5.356, 10.391, 7.335], [4.13, 4.898, 8.763], [1.809, 9.721, 6.422], [1.169, 5.831, 12.724], [2.912, 3.14, 15.309], [3.577, 0.885, 5.63], [9.311, 0.719, 10.081], [2.091, 4.038, 14.209], [1.609, 6.867, 11.541], [8.545, 7.534, 8.016], [7.526, 5.041, 21.872], [8.486, 9.284, 15.058], [2.274, 6.16, 22.168], [4.137, 3.545, 19.18], [6.997, 9.536, 17.786], [9.276, 0.909, 22.17], [5.868, 0.909, 20.024], [7.524, 7.568, 21.68], [9.364, 9.35, 19.618], [4.024, 3.577, 23.268], [4.016, 2.32, 21.685], [5.774, 7.533, 23.631], [2.274, 0.912, 22.17], [9.196, 7.414, 17.7], [5.776, 6.159, 22.163], [4.024, 8.826, 23.266], [2.277, 4.726, 23.698], [4.578, 1.219, 17.543], [9.994, 3.68, 15.845], [0.521, 7.567, 21.682], [9.774, 5.479, 16.694], [8.944, 2.345, 16.869], [0.558, 0.078, 19.042], [5.778, 4.725, 23.692], [0.522, 2.318, 21.687], [0.916, 10.074, 14.87], [4.95, 9.7, 17.011], [5.775, 0.909, 22.168], [9.275, 2.282, 23.64], [2.272, 7.534, 23.638], [5.774, 9.973, 23.695], [2.276, 9.975, 23.696], [4.024, -0.206, 21.876], [7.524, 2.317, 21.684], [9.417, 1.505, 20.011], [2.408, 4.838, 18.44], [7.834, 0.291, 19.113], [7.777, 8.08, 16.456], [4.004, 7.387, 19.544], [5.965, 4.255, 17.138], [2.413, 6.212, 20.037], [0.524, 8.822, 23.267], [7.525, 8.822, 23.265], [9.275, 9.972, 23.696], [2.676, 3.925, 16.69], [1.234, 3.439, 19.233], [5.607, 6.224, 19.918], [5.856, 2.301, 16.293], [9.514, 5.733, 20.113], [7.525, -0.208, 21.878], [10.058, 3.638, 20.037], [4.048, 1.557, 19.48], [9.274, 7.53, 23.634], [10.375, 7.498, 19.347], [9.418, 0.587, 17.666], [7.526, 3.575, 23.265], [4.333, 9.162, 18.809], [9.274, 4.724, 23.694], [5.807, 0.325, 15.37], [0.525, 3.574, 23.271], [2.248, 0.868, 20.027], [5.774, 2.285, 23.636], [5.713, 7.91, 16.196], [0.525, -0.209, 21.877], [0.527, 5.039, 21.878], [2.273, 2.284, 23.642], [9.277, 6.158, 22.165], [4.016, 7.569, 21.682], [1.353, 8.759, 19.002], [4.024, 5.043, 21.877], [7.624, 2.316, 15.32], [7.194, 1.951, 17.93], [8.116, 6.227, 15.722], [5.598, 0.98, 12.233], [10.323, 8.662, 13.884], [4.812, 5.924, 15.916], [8.889, 4.502, 13.455], [9.085, 3.894, 18.245], [7.642, 3.541, 9.814], [1.467, 0.644, 17.358], [3.826, 6.308, 17.775], [3.226, 9.693, 16.016], [0.778, 5.947, 17.994], [1.914, 2.89, 11.738], [6.228, 4.217, 19.22], [3.663, 9.1, 13.428], [4.514, 3.169, 15.026], [7.222, 0.25, 13.791]]}, "run_times": ["melt and quench of 2 cells with the learned potential PET-MAD, 64 runs (160 atoms): 1,852 to 6,949 s each on 4 vCPUs (AMD EPYC, Intel Xeon).", "r²SCAN relaxation, 125 runs (160 atoms): 99 to 931 s each on 16 vCPUs (AMD EPYC, Intel Xeon).", "HSE06 single point, 3 runs (160 atoms): 389 to 431 s each on 16 vCPUs (AMD EPYC)."]}